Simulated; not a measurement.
{"formula": "Ca2Cu3AuSn4", "space_group": "P-4m2", "property": "electric field gradients and quadrupole couplings", "method": {"name": "r²SCAN", "program": "dft", "known_error": "These runs use's own PAW data, which differ from the ground state's."}, "notes": ["The gradients are for atoms at rest. Vzz is the tensor's principal value of largest size. A coupling is the size of eQVzz/h, for the isotope's tabulated quadrupole moment Q (Stone, IAEA, INDC(NDS)-0833, 2021). A site's number counts its element's sites in the structure's order.", "Spin–orbit coupling is left out, which can move the gradients at and beside Au and Sn. In our tests it moved some heavy elements' by next to nothing, and Bi's in Bi₂Se₃ by over half.", "The remaining notes are on the crystal's structure and ground state.", "r²SCAN puts grey tin, the reference for Sn, about 0.1 eV per atom too far below white tin, the metal (against the real difference in Mehl et al., arXiv:2010.07168). So a metal's formation energy can be about 0.1 eV too high for each Sn atom, as our fit to measured intermetallics also finds, with a wide scatter. That changes its energy above the hull only where elemental Sn is a competing phase."], "caution": "Some of these results are doubtful; see the notes after them.", "structure": {"cell": {"a": 4.475, "c": 10.877}, "sites": [["Ca", "2g", 0, 0.5, 0.2394], ["Cu", "1a", 0, 0, 0], ["Cu", "2g", 0, 0.5, 0.6318], ["Au", "1b", 0.5, 0.5, 0], ["Sn", "1c", 0.5, 0.5, 0.5], ["Sn", "1d", 0, 0, 0.5], ["Sn", "2g", 0, 0.5, 0.8628]], "relaxed_in": "r²SCAN", "starting_structure": "a calculated one from the Alexandria database"}, "values": {"sites": {"Ca": {"Vzz_1e21_V_per_m2": 0.77, "asymmetry": 0.1, "isotope": "43Ca", "quadrupole_coupling_size_MHz": 0.762, "highest_NQR_line_MHz": 0.163}, "Cu1": {"Vzz_1e21_V_per_m2": -0.52, "asymmetry": 0.0, "isotope": "63Cu", "quadrupole_coupling_size_MHz": 2.75, "highest_NQR_line_MHz": 1.37}, "Cu2": {"Vzz_1e21_V_per_m2": -1.01, "asymmetry": 0.15, "isotope": "63Cu", "quadrupole_coupling_size_MHz": 5.37, "highest_NQR_line_MHz": 2.7}, "Au": {"Vzz_1e21_V_per_m2": -3.13, "asymmetry": 0.0, "Vzz_axis": "along c", "isotope": "197Au", "quadrupole_coupling_size_MHz": 41.4, "highest_NQR_line_MHz": 20.7}, "Sn1": {"Vzz_1e21_V_per_m2": -12.9, "asymmetry": 0.0}, "Sn2": {"Vzz_1e21_V_per_m2": -13.3, "asymmetry": 0.0}, "Sn3": {"Vzz_1e21_V_per_m2": 2.51, "asymmetry": 0.65}}}, "ground_state": {"method": "r²SCAN", "program": "dft", "energy_above_hull_meV_per_atom": 59, "magnetic_order": "none"}, "notes_on_the_results": {"notes": ["At Au, a coarser mesh of k-points changes the gradient by 13%.", "By Löwdin's projections in the DFT code, Au's d orbitals hold 9.64 electrons, and dxy + dx²−y² − (dxz + dyz)/2 − dz² is +0.02, with z along the axis of Vzz. These counts move charge from anions to cations, so they compare only between sites with like neighbours, and to about 0.03 electron. A positive imbalance makes Vzz more positive, but uneven p orbitals, which aren't counted, often outweigh it.", "The gradient at Au is less sure than the known error says. Those of linear gold(I) were 11 to 38% too small, and those of square-planar gold(III) up to 1.9 mm/s off, most of all where the measured one is near zero.", "At Ca, Cu1, Cu2, Sn1, Sn2 and Sn3, a coarser mesh of k-points may change the gradient by up to a quarter, or by 0.04 × 10²¹ V/m² where it is small."]}, "run_times": {"this_property": ["r²SCAN single point with electric field gradients (10 atoms, 1,960 k-points): 2.3 min on 4 vCPUs (Intel Xeon).", "r²SCAN single point with electric field gradients on a coarser k-mesh as a check (10 atoms, 784 k-points): 1.7 min on 4 vCPUs (Intel Xeon).", "r²SCAN single point (10 atoms, 384 k-points): 48 s on 4 vCPUs (AMD EPYC).", "Together these used 19 vCPU-minutes."]}}